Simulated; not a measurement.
{"formula": "BaAgCr2O8", "space_group": "P-1", "property": "orbital make-up of the electronic states", "method": {"name": "r²SCAN, with Löwdin's projections of the states", "program": "our DFT code", "known_error": "In our tests on 61 crystals, our DFT code and VASP agreed within 0.05 eV on a centre and 1 point on a share nine times in ten, but another choice of orbitals often changes a share by 10 to 60% of itself, and typically moves a centre by 0.1 eV, or by 0.3 for an early metal's d and 0.7 for a metal's p."}, "notes": ["Our DFT code projects the states on free atoms' orbitals, made orthogonal by Löwdin's method, and our own script averages over energy, so counts and shares are approximate.", "A shell's centre is the mean energy of the middle 80% of its filled states, over all its element's atoms, and its marks are the means around their 10% and 90% points. Its count includes its share of the bonds, so a formally empty shell has one too.", "What a shell has below the lowest energy that is counted, as in the 2s bands of N, O and F, is left out, so its count can be short.", "Energies are from the valence-band top, and states are counted down to −12 eV, or −17 for Ba 5p. A shell may have gaps between its marks, so its centre is a mean and needn't be a level. Weight in a distant band can pull a mark far out, and the centre too.", "The shares of the highest filled and the lowest empty state are means over any states that are degenerate with them. Those within 0.3 eV can differ, since a flatter band nearby can outweigh that state.", "The rest of the states lies in shells that aren't named, such as most elements' outer s, or in no orbital, as between the atoms. Most metals' empty p shells aren't projected on, so their neighbours' counts and shares take in part of that weight.", "The empty d shell of Ba is projected on for the shares, and not for the counts.", "The d shell of Ba is wide enough to take in part of the neighbours' states, so its weight in the filled states can be too high.", "These states are calculated without spin–orbit coupling, which would split Ba 5p.", "The remaining notes are on the crystal's structure and ground state.", "r²SCAN can choose the wrong magnetic order, or give one to a crystal that really has none."], "caution": "The crystal's structure or ground state is in some doubt; see the notes after the results.", "structure": {"cell": {"a": 5.26, "b": 7.862, "c": 8.714, "alpha": 78.79, "beta": 89.88, "gamma": 74.33}, "sites": [["Ag", "2i", 0.2492, 0.5008, 0.7497], ["Ba", "1a", 0, 0, 0], ["Ba", "1f", 0.5, 0, 0.5], ["Cr", "2i", 0.1078, 0.7447, 0.3763], ["Cr", "2i", 0.393, 0.2558, 0.1235], ["O", "2i", 0.0091, 0.9655, 0.3408], ["O", "2i", 0.1621, 0.3271, 0.6094], ["O", "2i", 0.2007, 0.3207, 0.9597], ["O", "2i", 0.2296, 0.312, 0.2717], ["O", "2i", 0.2712, 0.6895, 0.228], ["O", "2i", 0.3009, 0.6787, 0.5399], ["O", "2i", 0.3383, 0.671, 0.8931], ["O", "2i", 0.4927, 0.035, 0.1599]], "relaxed_in": "r²SCAN", "starting_structure": "a calculated one from the Alexandria database"}, "values": {"filled_shells": {"Ag 4d": {"electrons_per_atom": 9.3, "centre_eV": -2.84, "lower_mark_eV": -5.1, "upper_mark_eV": -0.8}, "Ba 5p": {"electrons_per_atom": 5.9, "centre_eV": -10.97, "lower_mark_eV": -11.1, "upper_mark_eV": -10.3}, "Cr 3d": {"electrons_per_atom": 3.9, "centre_eV": -4.27, "lower_mark_eV": -5.2, "upper_mark_eV": -2.7}, "O 2p": {"electrons_per_atom": 4.7, "centre_eV": -2.82, "lower_mark_eV": -4.9, "upper_mark_eV": -1.0}}, "shares_within_0.3_eV_of_the_valence_band_top_percent": {"O 2p": 59, "Ag 4d": 32, "Cr 3d": 5, "the rest": 4}, "shares_within_0.3_eV_of_the_conduction_band_bottom_percent": {"O 2p": 43, "Ag 4d": 40, "Cr 3d": 11, "Ba 5d": 1, "the rest": 5}, "shares_of_the_highest_filled_state_percent": {"O 2p": 58, "Ag 4d": 32, "Cr 3d": 5, "the rest": 4}, "shares_of_the_lowest_empty_state_percent": {"O 2p": 42, "Ag 4d": 40, "Cr 3d": 12, "Ba 5d": 1, "the rest": 5}}, "ground_state": {"method": "r²SCAN", "program": "our DFT code", "energy_above_hull_meV_per_atom": 56, "magnetic_order": "antiferromagnetic"}, "notes_on_the_results": {"notes": ["The highest energy at which Ba 5p holds most of the states is −10.80 eV, and the next band begins 4.95 eV above that.", "The remaining notes are on the crystal's structure and ground state.", "The crystal's relaxation began in space group R-3 with 12 atoms in the primitive cell, and didn't keep that symmetry.", "Against the structure on which the magnetic orders were first compared, the lowest one's relaxation strains the crystal by up to 5.2% and shifts atoms by up to 0.17 Å.", "Without a U, the gap in r²SCAN of a compound with moments on an open d shell can be several times too narrow."]}, "run_times": {"this_property": ["Our DFT code, r²SCAN single point with density of states, 2 runs (48 atoms, 72 k-points, 352-point k-mesh for the density of states, spin-polarised): 6.7 to 7.7 min each on 16 vCPUs (AMD EPYC).", "Of these, the runs added for the analysis of the shells (methods run: r²SCAN) used 1.8 vCPU-hours.", "Of these, the runs added for the analysis of the band edges (methods run: r²SCAN) used 2.1 vCPU-hours.", "A calculation may also rest on runs that weren't added for it."]}}